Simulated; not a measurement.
{"formula": "ZnIn2Te4", "space_group": "I-4", "property": "lattice thermal conductivity", "of": {"temperature_K": 600}, "method": {"name": "the phonons' Boltzmann equation with three-phonon, four-phonon and isotope scattering, and wave-like tunnelling between branches, on forces from r²SCAN+rVV10", "program": "The DFT code, phono3py 4.13 and FourPhonon 1.3, with our own scripts for the force constants", "known_error": "In our test of r²SCAN near 300 K on 44 crystals that are bonded in three dimensions, it lay typically 13% above single crystals' measured values and 50% above polycrystals', and one in ten was off by a factor of 2."}, "notes": ["The crystal is taken as perfectly ordered, and any mixing of its elements on one kind of site, as in a solid solution, would usually lower the conductivity, and greatly if their masses differ widely.", "The conductivity is a mean over directions, for the perfect lattice as it is at 0 K, whether or not that survives to this temperature.", "The force constants were fitted to the forces in 206 randomly displaced supercells, with Born charges found by perturbation theory with r²SCAN.", "The strongest bonds set the cubic forces' share, which says little of a loosely held atom.", "The carriers' medians are weighted by the heat that each mode carries, and that of the free path needn't be the product of the other two. These medians follow whichever modes still carry the heat, so more scattering can raise them.", "Branches are counted from the lowest at each wavevector.", "The phonons' mesh has 1,690 wavevectors, and a listed mode's share of the heat is that of all its equivalent wavevectors together. The modes nearest Γ also stand for the longer waves that the mesh misses, so their shares, and those of the lowest frequencies, depend on the mesh. The four-phonon rates are sampled at random, so the lifetime and share of a mode that is scattered mostly that way can be far off.", "Tunnelling between branches is in the conductivity, and is left out of the shares of the heat and of the medians.", "The grains' walls are taken to scatter every phonon. The values by axis within one grain have the bulk crystal's tunnelling.", "An element's sites are numbered in the order in which the structure lists them.", "Wavevectors q are in the reciprocal axes of the conventional cell.", "The values leave out spin–orbit coupling.", "The remaining notes are on the crystal's structure and ground state.", "The gap in r²SCAN+rVV10 is typically 20 to 30% too narrow, by our tests.", "With spin–orbit coupling a gap in r²SCAN+rVV10 is usually too narrow, so it needn't be nearer the real one than the gap without."], "values": {"conductivity_W_per_m_K": 1.7, "conductivity_by_axis_W_per_m_K": {"a": 1.7, "b": 1.7, "c": 1.6}, "isotopically_pure_conductivity_W_per_m_K": 1.7, "conductivity_in_100_nm_grains_W_per_m_K": 1.2, "conductivity_by_axis_within_one_100_nm_grain_W_per_m_K": {"a": 1.2, "b": 1.2, "c": 1.1}, "frequency_below_which_heat_is_carried_in_100_nm_grains_cm-1": {"50%": 32, "90%": 59}, "percent_of_heat_by_the_lowest_three_branches_in_100_nm_grains": 79, "lattice_thermal_diffusivity_mm2_per_s": 1.3, "isochoric_heat_capacity_MJ_per_m3_K": 1.23, "heat_carriers": {"median_free_path_nm": 31, "median_speed_km_per_s": 1.6, "median_lifetime_ps": 20, "percent_of_heat_capacity_that_carries_half_the_heat": 1.4}, "frequency_below_which_heat_is_carried_cm-1": {"50%": 28, "90%": 55}, "percent_of_heat_by_frequency_cm-1": {"0 to 10": 6, "10 to 20": 20, "20 to 30": 28, "30 to 40": 23, "40 to 50": 9, "50 to 60": 6, "60 to 70": 3, "over 70": 4}, "percent_of_heat_by_branch": {"1": 31, "2": 30, "3": 24, "4": 3, "5": 3, "6": 3, "7 to 21": 7}, "modes_that_carry_the_most_heat": [{"branch": 3, "at": "q = (1/13, 0, 1/5)", "equivalent_wavevectors": 8, "frequency_cm-1": 21, "speed_km_per_s": 3.0, "lifetime_ps": 34, "percent_of_heat": 2.7}, {"branch": 3, "at": "q = (1/13, 0, 0)", "equivalent_wavevectors": 4, "frequency_cm-1": 12, "speed_km_per_s": 2.8, "lifetime_ps": 79, "percent_of_heat": 2.7}, {"branch": 1, "at": "q = (1/13, 0, 0)", "equivalent_wavevectors": 4, "frequency_cm-1": 8, "speed_km_per_s": 1.9, "lifetime_ps": 110, "percent_of_heat": 1.9}, {"branch": 1, "at": "q = (1/13, 0, 1/5)", "equivalent_wavevectors": 8, "frequency_cm-1": 9, "speed_km_per_s": 1.5, "lifetime_ps": 92, "percent_of_heat": 1.8}, {"branch": 2, "at": "q = (1/13, 0, 0)", "equivalent_wavevectors": 4, "frequency_cm-1": 9, "speed_km_per_s": 2.0, "lifetime_ps": 100, "percent_of_heat": 1.8}, {"branch": 3, "at": "q = (1/13, 1/13, 1/5)", "equivalent_wavevectors": 8, "frequency_cm-1": 27, "speed_km_per_s": 3.1, "lifetime_ps": 22, "percent_of_heat": 1.7}, {"branch": 3, "at": "q = (1/13, 1/13, 0)", "equivalent_wavevectors": 4, "frequency_cm-1": 19, "speed_km_per_s": 3.1, "lifetime_ps": 42, "percent_of_heat": 1.5}, {"branch": 3, "at": "q = (0, 0, 1/5)", "equivalent_wavevectors": 2, "frequency_cm-1": 15, "speed_km_per_s": 2.8, "lifetime_ps": 62, "percent_of_heat": 1.5}], "heat_capacity_weighted_anharmonic_linewidth_percent_of_frequency": 2.6, "that_linewidth_without_four_phonon_scattering_percent": 1.4, "cubic_forces_at_classical_thermal_displacements_percent_of_harmonic": 28, "four_phonon_percent_of_heat_carrying_phonons_scattering": 17, "tunnelling_percent_of_conductivity": 5}, "structure": {"cell": {"a": 6.157, "c": 12.335}, "sites": [["Zn", "2a", 0, 0, 0], ["In", "2b", 0, 0, 0.5], ["In", "2c", 0, 0.5, 0.25], ["Te", "8g", 0.2134, 0.2648, 0.8676]], "relaxed_in": "r²SCAN+rVV10", "starting_structure": "a calculated one from the Materials Project"}, "ground_state": {"method": "r²SCAN+rVV10", "program": "dft", "energy_above_hull_meV_per_atom": 0, "magnetic_order": "none"}, "notes_on_the_results": {"notes": ["The conductivity would be 23% higher without four-phonon scattering, and unchanged in the relaxation-time approximation.", "Our own correction for the longest sound waves, which phono3py's mesh samples poorly, gives 8% of the conductivity.", "Tunnelling isn't calculated again for the mean values without four-phonon scattering, with one isotope of each element and in grains, but is held at 0.08 W/(m K).", "By the fitted force constants, the lowest optical mode at Γ is 51 cm⁻¹, moving the atoms mostly perpendicular to c, with 57% of its kinetic energy on Te and 36% on In (19% on In2 and 17% on In1); and the lowest mode of the waves that double the cell, at q = (1/2, 1/2, 0), is 27 cm⁻¹, with 58% of its kinetic energy on Te and 35% on In (23% on In2 and 12% on In1). Under 40 cm⁻¹ the fit can be off by tens of cm⁻¹, and can hide a weak instability.", "A separate calculation of its harmonic spectrum, by frozen waves, found no imaginary mode at its own wavevectors."]}, "run_times": {"this_property": ["Drawing of randomly displaced supercells: 1 s on 4 vCPUs (AMD EPYC).", "r²SCAN+rVV10 single point, 156 runs: from 7 s (28 atoms, 9 k-points) to 22 s (35 atoms, 16 k-points) on 16 vCPUs (AMD EPYC), summing to 33 min.", "r²SCAN+rVV10 single point, 54 runs (21 atoms): from 12 s (9 k-points) to 45 s (12 k-points) on 4 vCPUs (AMD EPYC), summing to 22 min.", "r²SCAN DFPT permittivity and Born charges with their ground state (7 atoms, 5×5×5 k-mesh, 9×9×9 k-mesh for the density and further k-points of its own for the field's response): 2.9 min on 4 vCPUs (Intel Xeon 6975P-C).", "phono3py and FourPhonon, phonon Boltzmann transport with three-phonon scattering and randomly sampled four-phonon processes, after a fit of force constants to given forces (7 atoms, 1,690 three-phonon q-points): 5.4 min on 16 vCPUs (AMD EPYC).", "Together these used 12 vCPU-hours."]}}